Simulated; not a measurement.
{"formula": "BiNbSe", "space_group": "C2/m", "property": "electric field gradients and quadrupole couplings", "method": {"name": "r²SCAN", "program": "dft", "known_error": "In our tests on 74 crystals, 83 quadrupole couplings of various elements lay typically 10% from the measured ones, and within 25% four times in five, though small ones can be far off."}, "notes": ["The gradients are for atoms at rest. Vzz is the tensor's principal value of largest size. A coupling is the size of eQVzz/h, for the isotope's tabulated quadrupole moment Q (Stone, IAEA, INDC(NDS)-0833, 2021, and for Bi arXiv:2503.19488). The gradients are calculated with harder PAW data than usual, which can change the gradients at elements other than Bi by about a tenth.", "Spin–orbit coupling is left out, which can move the gradients at and beside Bi. In our tests it moved some heavy elements' by next to nothing, and Bi's in Bi₂Se₃ by over half."], "caution": "Some of these results are doubtful; see the notes after them.", "values": {"sites": {"Bi": {"Vzz_1e21_V_per_m2": -66.2, "asymmetry": 0.49, "Vzz_axis": "along a", "isotope": "209Bi", "quadrupole_coupling_size_MHz": 676, "highest_NQR_line_MHz": 110}, "Nb": {"Vzz_1e21_V_per_m2": 2.61, "asymmetry": 0.04, "isotope": "93Nb", "quadrupole_coupling_size_MHz": 20.2, "highest_NQR_line_MHz": 3.36}, "Se": {"Vzz_1e21_V_per_m2": 5.75, "asymmetry": 0.74}}}, "structure": {"cell": {"a": 15.788, "b": 3.442, "c": 5.332, "beta": 94.52}, "sites": [["Bi", "4i", 0.0492, 0, 0.2609], ["Nb", "4i", 0.2905, 0, 0.6884], ["Se", "4i", 0.3248, 0, 0.2176]], "relaxed_in": "r²SCAN", "starting_structure": "a calculated one from the Alexandria database"}, "ground_state": {"method": "r²SCAN", "program": "dft", "energy_above_hull_meV_per_atom": 81, "magnetic_order": "none"}, "notes_on_the_results": {"notes": ["By Löwdin's projections, Bi's p orbital along the axis of Vzz holds 1.23 electrons, and the two across it 0.96 each on average. These counts move charge from anions to cations, so they compare only between sites with like neighbours, and to about 0.03 electron. In our tests such counts followed large changes of a gradient, but not always those of about 10%.", "At Nb and Se, a coarser mesh of k-points may change the gradient by up to a quarter, or by 0.04 × 10²¹ V/m² where it is small."]}, "run_times": {"this_property": ["r²SCAN single point with electric field gradients, 2 runs (6 atoms, 800 eV cutoff): 27 s (1,440 k-points) and 64 s (2,880 k-points) on 16 vCPUs (AMD EPYC).", "r²SCAN single point (6 atoms, 588 k-points): 34 s on 4 vCPUs (AMD EPYC).", "Together these used 27 vCPU-minutes."]}}